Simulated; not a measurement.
{"material": "Rh(111) on LaOBr(001) (matlockite structure)", "family": "metal films on oxides and halides", "design": {"metal": "Rh(111)", "substrate": "LaOBr(001)"}, "interface": "Rh(111) on LaOBr(001) (matlockite structure)", "metal_structure": "fcc", "model": "A clean film on a clean face, at 0 K. It is strained to a common cell with at least six of its atoms to a layer, and never to a smaller one or a multiple of that, even where the two lattices match, so it usually meets the face at many different sites. The work of adhesion is the work to part them, or twice the metal's surface energy if that is less. The contact angle follows from it by the Young–Dupré equation.", "method": "r²SCAN+rVV10 with PAW at 450 eV, in the DFT code. The learned potential PET-MAD searched for the face's reconstruction and the film's placing, and DFT relaxed the lowest that it found, with the ceramic's lower half held and the film's outer layers rigid. There is no dipole correction. Each material's crystal and surface energy, and an insulator's band edges, were calculated once beforehand, and aren't among this design's timed runs.", "check_against_measurements": {"summary": "The work of adhesion was compared with published wetting, mostly read at second hand (Harding 1970, Ogino 1973, Li 1992, Gladkikh 2015, and others). Nearly all is of liquid drops, whose works were divided by 0.78, the median ratio of the liquids' measured tensions to the calculated surface energies. On 46 pairs, changes were 0.73 J/m² off, against 0.84 for predicting none, but changes of substrate alone were no better than predicting none, and Fe, Co and Ni on silica came out about 1 J/m² too low. So the least change is supported only for a change of metal. A single contact angle, fitted to all pairs, does better, at 0.60. Pairs that reacted in the laboratory were left out, though some are allowed here, such as Ti on MgO. The angle was not scored, and the height and the barrier are unchecked. Three pairs that were found later, on Y₂O₃ and BaTiO₃, were missed by 0.4 to 0.6 J/m², and leave those figures nearly as they are. Only 16 of the listed crystals were compared, so the rest are unchecked, as are films of Sb, Bi and compounds.", "properties": {"work of adhesion": {"bar": "missed, with an error in a change of 0.73 J/m² where at most 0.45 was allowed, and 73% of signs right where 80% were needed", "least_change_taken_as_resolved": "0.8 J/m²"}}, "failed": {"a work of adhesion's change between two substrates": "an error in a change of 0.68 J/m², against a bar of 0.45 and 0.60 for predicting no change"}}, "work_of_adhesion_J_per_m2": 0.59, "work_to_part_J_per_m2": 0.59, "work_to_part_before_sides_relax_J_per_m2": 0.64, "work_to_part_by_PET_MAD_J_per_m2": 0.18, "given_back_as_sides_relax_J_per_m2": {"film": 0.02, "ceramic": 0.03}, "contact_angle_degrees": 141, "metal_surface_energy_J_per_m2": 2.67, "ceramic_surface_energy_mean_of_both_faces_J_per_m2": 0.23, "first_layer_above_highest_ceramic_atom_angstrom": 2.59, "first_layer_to_nearest_ceramic_atom": {"Rh–Br": {"least_angstrom": 2.59, "mean_angstrom": 3.1, "film_atoms": 17, "film_atoms_near_the_least": 6, "near_means_within_angstrom": 0.35}, "Rh–La": {"least_angstrom": 4.14, "mean_angstrom": 4.4, "film_atoms": 17, "film_atoms_near_the_least": 10, "near_means_within_angstrom": 0.35}, "Rh–O": {"least_angstrom": 5.27, "mean_angstrom": 5.4, "film_atoms": 17, "film_atoms_near_the_least": 17, "near_means_within_angstrom": 0.35}}, "in_the_top_angstrom_of_a_cell_of_the_bare_face": "1 Br", "area_angstrom2": 103.0, "film_principal_strains": [0.0182, -0.0423], "angle_as_laid_between_film_shortest_in_plane_bond_and_face_shortest_repeat_degrees": 10.3, "k_mesh": [3, 3, 1], "electron_barrier_with_HSE06_edges_eV": 1.71, "ceramic_HSE06_gap_on_its_mesh_eV": 5.18, "barrier_range_over_the_middle_atoms_eV": 0.12, "barrier_definition": "The bulk's HSE06 conduction edge, lined up on the electrostatic potential at the slab's middle atoms, less the slab's r²SCAN+rVV10 Fermi level. The range is the span of those atoms' line-ups. That span is between single sites of a thin, relaxed slab, and isn't the mean's error. In 173 test designs the innermost atoms alone moved the mean by at most about 0.25 eV.", "bulk_HSE06_and_r2SCAN_edges_seconds_on_16_CPUs": 27, "crystals": ["LaOBr is indexed in P4/nmm, with a = 4.143 Å, c = 7.410 Å, as DFT relaxed it. It started from the Crystallography Open Database's entry 1530049, which PET-MAD relaxed first."], "structure_relaxed_by_PET_MAD": {"cell_angstrom": [[4.143, 8.287, 0.0], [-8.287, 8.287, 0.0], [0.0, 0.0, 33.041]], "elements": ["Br", "Br", "Br", "Br", "Br", "Br", "La", "La", "La", "La", "La", "La", "O", "O", "O", "O", "O", "O", "O", "O", "O", "O", "O", "O", "La", "La", "La", "La", "La", "La", "Br", "Br", "Br", "Br", "Br", "Br", "Br", "Br", "Br", "Br", "Br", "Br", "La", "La", "La", "La", "La", "La", "O", "O", "O", "O", "O", "O", "O", "O", "O", "O", "O", "O", "La", "La", "La", "La", "La", "La", "Br", "Br", "Br", "Br", "Br", "Br", "Rh", "Rh", "Rh", "Rh", "Rh", "Rh", "Rh", "Rh", "Rh", "Rh", "Rh", "Rh", "Rh", "Rh", "Rh", "Rh", "Rh", "Rh", "Rh", "Rh", "Rh", "Rh", "Rh", "Rh", "Rh", "Rh", "Rh", "Rh", "Rh", "Rh", "Rh", "Rh", "Rh", "Rh", "Rh", "Rh", "Rh", "Rh", "Rh", "Rh", "Rh", "Rh", "Rh", "Rh", "Rh", "Rh", "Rh", "Rh", "Rh", "Rh", "Rh", "Rh", "Rh", "Rh", "Rh", "Rh", "Rh", "Rh", "Rh", "Rh", "Rh", "Rh", "Rh", "Rh", "Rh", "Rh", "Rh", "Rh"], "positions_angstrom": [[-2.073, 4.141, 5.5], [-2.073, 8.285, 5.5], [-2.073, 12.428, 5.5], [-6.217, 8.285, 5.5], [2.07, 4.141, 5.5], [2.07, 8.285, 5.5], [-4.145, 6.213, 7.087], [-4.145, 10.357, 7.087], [-4.145, 14.5, 7.087], [-0.002, 2.07, 7.087], [-0.002, 6.213, 7.087], [-0.002, 10.357, 7.087], [-0.002, 12.429, 8.278], [-4.146, 8.285, 8.278], [-4.146, 12.429, 8.278], [4.141, 8.285, 8.278], [-0.002, 4.142, 8.278], [-0.002, 8.285, 8.278], [-2.074, 6.214, 8.278], [-2.074, 10.357, 8.278], [-2.074, 14.5, 8.278], [-6.217, 10.357, 8.278], [2.07, 6.214, 8.278], [2.07, 10.357, 8.278], [-2.074, 4.142, 9.472], [-2.074, 8.285, 9.472], [-2.074, 12.429, 9.472], [-6.217, 8.285, 9.472], [2.07, 4.142, 9.472], [2.07, 8.285, 9.472], [-4.143, 6.215, 10.97], [-4.143, 10.359, 10.97], [-4.143, 14.502, 10.97], [0.0, 2.072, 10.97], [-0.0, 6.215, 10.97], [0.0, 10.359, 10.97], [-2.05, 4.132, 13.086], [-2.063, 8.275, 13.084], [-2.075, 12.42, 13.085], [-6.218, 8.284, 13.092], [2.079, 4.131, 13.099], [2.09, 8.268, 13.093], [-4.135, 6.203, 14.54], [-4.142, 10.34, 14.565], [-4.136, 14.487, 14.578], [0.016, 2.055, 14.582], [0.023, 6.2, 14.566], [0.02, 10.34, 14.54], [0.018, 12.415, 15.758], [-4.135, 8.262, 15.791], [-4.136, 12.402, 15.798], [4.159, 8.269, 15.821], [0.025, 4.136, 15.805], [0.025, 8.277, 15.791], [-2.056, 6.203, 15.776], [-2.052, 10.335, 15.769], [-2.054, 14.488, 15.778], [-6.202, 10.339, 15.828], [2.092, 6.197, 15.825], [2.086, 10.339, 15.782], [-2.066, 4.134, 16.959], [-2.056, 8.272, 16.956], [-2.047, 12.404, 16.949], [-6.197, 8.258, 16.997], [2.088, 4.123, 17.002], [2.082, 8.28, 16.998], [-4.141, 6.146, 18.459], [-4.063, 10.278, 18.451], [-4.041, 14.418, 18.455], [-0.071, 2.088, 18.451], [-0.02, 6.26, 18.444], [0.019, 10.406, 18.455], [-7.683, 19.426, 20.937], [-8.678, 21.874, 20.958], [-1.389, 16.04, 21.01], [-3.078, 14.08, 20.95], [-4.045, 16.512, 21.038], [-5.013, 18.952, 20.932], [-5.999, 21.393, 21.012], [-6.95, 23.823, 21.009], [-7.948, 26.262, 20.953], [-2.331, 18.467, 21.023], [-3.295, 20.893, 21.043], [-4.282, 23.331, 20.939], [-9.411, 17.483, 21.013], [-10.384, 19.928, 21.019], [-0.657, 20.42, 21.042], [-5.754, 14.568, 21.014], [-6.713, 16.996, 21.012], [-7.945, 17.93, 23.197], [-8.909, 20.38, 23.141], [-9.902, 22.802, 23.156], [-3.306, 12.57, 23.178], [-4.289, 15.012, 23.194], [-5.267, 17.446, 23.184], [-6.241, 19.868, 23.116], [-7.208, 22.319, 23.195], [-8.184, 24.762, 23.163], [-2.575, 16.953, 23.185], [-3.561, 19.395, 23.192], [-4.539, 21.827, 23.194], [-5.502, 24.267, 23.137], [-10.621, 18.42, 23.18], [-0.876, 18.906, 23.187], [-1.848, 21.344, 23.189], [-6.973, 15.49, 23.165], [-8.184, 16.432, 25.354], [-9.159, 18.869, 25.354], [-10.134, 21.306, 25.354], [-3.553, 11.07, 25.354], [-4.528, 13.507, 25.354], [-5.503, 15.944, 25.354], [-6.478, 18.381, 25.354], [-7.453, 20.819, 25.354], [-8.428, 23.256, 25.354], [-2.822, 15.457, 25.354], [-3.797, 17.894, 25.354], [-4.772, 20.331, 25.354], [-5.746, 22.769, 25.354], [-6.722, 25.206, 25.354], [-1.116, 17.406, 25.354], [-2.091, 19.844, 25.354], [-3.066, 22.281, 25.354], [-7.696, 19.356, 27.541], [-8.671, 21.794, 27.541], [-1.359, 15.944, 27.541], [-3.065, 13.994, 27.541], [-4.04, 16.432, 27.541], [-5.015, 18.869, 27.541], [-5.99, 21.306, 27.541], [-6.965, 23.744, 27.541], [-7.94, 26.181, 27.541], [-2.334, 18.382, 27.541], [-3.309, 20.819, 27.541], [-4.284, 23.256, 27.541], [-9.402, 17.406, 27.541], [-10.377, 19.844, 27.541], [-0.628, 20.331, 27.541], [-5.746, 14.482, 27.541], [-6.721, 16.919, 27.541]]}, "structure_relaxed_by_DFT": {"cell_angstrom": [[4.143, 8.287, 0.0], [-8.287, 8.287, 0.0], [0.0, 0.0, 33.041]], "elements": ["Br", "Br", "Br", "Br", "Br", "Br", "La", "La", "La", "La", "La", "La", "O", "O", "O", "O", "O", "O", "O", "O", "O", "O", "O", "O", "La", "La", "La", "La", "La", "La", "Br", "Br", "Br", "Br", "Br", "Br", "Br", "Br", "Br", "Br", "Br", "Br", "La", "La", "La", "La", "La", "La", "O", "O", "O", "O", "O", "O", "O", "O", "O", "O", "O", "O", "La", "La", "La", "La", "La", "La", "Br", "Br", "Br", "Br", "Br", "Br", "Rh", "Rh", "Rh", "Rh", "Rh", "Rh", "Rh", "Rh", "Rh", "Rh", "Rh", "Rh", "Rh", "Rh", "Rh", "Rh", "Rh", "Rh", "Rh", "Rh", "Rh", "Rh", "Rh", "Rh", "Rh", "Rh", "Rh", "Rh", "Rh", "Rh", "Rh", "Rh", "Rh", "Rh", "Rh", "Rh", "Rh", "Rh", "Rh", "Rh", "Rh", "Rh", "Rh", "Rh", "Rh", "Rh", "Rh", "Rh", "Rh", "Rh", "Rh", "Rh", "Rh", "Rh", "Rh", "Rh", "Rh", "Rh", "Rh", "Rh", "Rh", "Rh", "Rh", "Rh", "Rh", "Rh", "Rh", "Rh"], "positions_angstrom": [[-2.073, 4.141, 5.5], [-2.073, 8.285, 5.5], [-2.073, 12.428, 5.5], [-6.217, 8.285, 5.5], [2.07, 4.141, 5.5], [2.07, 8.285, 5.5], [-4.145, 6.213, 7.087], [-4.145, 10.357, 7.087], [-4.145, 14.5, 7.087], [-0.002, 2.07, 7.087], [-0.002, 6.213, 7.087], [-0.002, 10.357, 7.087], [-0.002, 12.429, 8.278], [-4.146, 8.285, 8.278], [-4.146, 12.429, 8.278], [4.141, 8.285, 8.278], [-0.002, 4.142, 8.278], [-0.002, 8.285, 8.278], [-2.074, 6.214, 8.278], [-2.074, 10.357, 8.278], [-2.074, 14.5, 8.278], [-6.217, 10.357, 8.278], [2.07, 6.214, 8.278], [2.07, 10.357, 8.278], [-2.074, 4.142, 9.472], [-2.074, 8.285, 9.472], [-2.074, 12.429, 9.472], [-6.217, 8.285, 9.472], [2.07, 4.142, 9.472], [2.07, 8.285, 9.472], [-4.143, 6.215, 10.97], [-4.143, 10.359, 10.97], [-4.143, 14.502, 10.97], [0.0, 2.072, 10.97], [0.0, 6.215, 10.97], [0.0, 10.359, 10.97], [-2.054, 4.138, 13.035], [-2.068, 8.28, 13.035], [-2.08, 12.422, 13.037], [-6.217, 8.287, 13.044], [2.079, 4.135, 13.049], [2.085, 8.272, 13.042], [-4.139, 6.206, 14.512], [-4.142, 10.344, 14.539], [-4.139, 14.488, 14.545], [0.013, 2.063, 14.542], [0.016, 6.208, 14.534], [0.01, 10.345, 14.51], [0.007, 12.418, 15.697], [-4.142, 8.264, 15.734], [-4.144, 12.405, 15.746], [4.152, 8.277, 15.748], [0.019, 4.144, 15.74], [0.014, 8.284, 15.728], [-2.065, 6.21, 15.718], [-2.062, 10.34, 15.72], [-2.063, 14.489, 15.717], [-6.211, 10.348, 15.767], [2.086, 6.203, 15.76], [2.08, 10.348, 15.711], [-2.072, 4.136, 16.906], [-2.062, 8.273, 16.919], [-2.053, 12.411, 16.913], [-6.206, 8.26, 16.938], [2.082, 4.133, 16.954], [2.079, 8.288, 16.936], [-4.155, 6.13, 18.402], [-4.088, 10.27, 18.396], [-4.056, 14.459, 18.402], [-0.075, 2.103, 18.393], [-0.017, 6.268, 18.378], [0.036, 10.4, 18.392], [-7.701, 19.42, 20.932], [-8.677, 21.886, 20.948], [-1.397, 16.042, 21.019], [-3.088, 14.074, 20.952], [-4.047, 16.515, 21.036], [-5.01, 18.948, 20.925], [-6.006, 21.387, 21.023], [-6.955, 23.827, 21.01], [-7.96, 26.271, 20.936], [-2.337, 18.459, 21.027], [-3.304, 20.895, 21.031], [-4.286, 23.325, 20.92], [-9.423, 17.485, 21.011], [-10.39, 19.93, 21.025], [-0.655, 20.422, 21.027], [-5.766, 14.563, 21.013], [-6.717, 16.99, 21.024], [-7.948, 17.937, 23.186], [-8.917, 20.383, 23.148], [-9.902, 22.811, 23.158], [-3.31, 12.577, 23.178], [-4.292, 15.015, 23.195], [-5.27, 17.45, 23.179], [-6.246, 19.879, 23.129], [-7.213, 22.324, 23.185], [-8.188, 24.766, 23.165], [-2.581, 16.96, 23.191], [-3.564, 19.402, 23.19], [-4.54, 21.832, 23.183], [-5.504, 24.271, 23.153], [-10.627, 18.425, 23.174], [-0.875, 18.912, 23.19], [-1.853, 21.348, 23.189], [-6.979, 15.501, 23.169], [-8.186, 16.436, 25.339], [-9.161, 18.874, 25.339], [-10.136, 21.311, 25.339], [-3.555, 11.074, 25.339], [-4.53, 13.511, 25.339], [-5.505, 15.949, 25.339], [-6.48, 18.386, 25.339], [-7.455, 20.823, 25.339], [-8.43, 23.261, 25.339], [-2.824, 15.461, 25.339], [-3.799, 17.899, 25.339], [-4.774, 20.336, 25.339], [-5.749, 22.773, 25.339], [-6.724, 25.21, 25.339], [-1.118, 17.411, 25.339], [-2.093, 19.848, 25.339], [-3.068, 22.286, 25.339], [-7.698, 19.361, 27.527], [-8.674, 21.798, 27.527], [-1.362, 15.949, 27.527], [-3.068, 13.999, 27.527], [-4.043, 16.436, 27.527], [-5.018, 18.874, 27.527], [-5.992, 21.311, 27.527], [-6.967, 23.748, 27.527], [-7.942, 26.186, 27.527], [-2.336, 18.386, 27.527], [-3.311, 20.823, 27.527], [-4.286, 23.261, 27.527], [-9.405, 17.411, 27.527], [-10.38, 19.848, 27.527], [-0.63, 20.336, 27.527], [-5.749, 14.486, 27.527], [-6.724, 16.924, 27.527]]}, "notes_on_the_results": {"warnings": ["The ceramic itself would cleave for less than the work of adhesion, at 0.47 J/m²."]}, "run_times": ["search of a film's placings with PET-MAD (140 atoms): 116 s on 16 vCPUs (Intel Xeon).", "r²SCAN+rVV10 relaxation of a slab, 5 runs (68 to 140 atoms): 48 to 746 s each on 16 vCPUs (AMD EPYC, Intel Xeon).", "r²SCAN+rVV10 levels of a slab (140 atoms): 208 s on 16 vCPUs (AMD EPYC)."]}